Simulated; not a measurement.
{"formula": "Pd2CuIn", "space_group": "P4/mmm", "property": "plasma frequency and Fermi velocity", "method": {"name": "r²SCAN", "program": "The DFT code and BoltzTraP2 26.3.1", "known_error": "In our tests on 28 metals, its plasma frequencies missed the measured ones by 13% in the median and were mostly too high, most of all in the magnets Fe and FeSn, at 1.7 and 2.6 times the measured."}, "notes": ["BoltzTraP2 interpolated the bands from 729 irreducible k-points. The sums over the Fermi surface are at 300 K, without spin–orbit coupling. The plasma frequency is Drude's, unscreened. All electrons are taken to have one mean free path λ, which isn't calculated. Correlations that make electrons heavier are left out."], "caution": "The crystal's structure or ground state is in some doubt; see the notes after the results.", "values": {"plasma_frequency_eV": 4.92, "rms_fermi_velocity_1e5_m_per_s": 7.88, "resistivity_times_mean_free_path_1e-16_ohm_m2": 18.1, "lowest_plasma_frequency_eV": 4.3, "highest_plasma_frequency_eV": 5.96, "resistivity_times_mean_free_path_along_best_axis_1e-16_ohm_m2": 13.1, "resistivity_times_mean_free_path_along_worst_axis_1e-16_ohm_m2": 22.3}, "structure": {"cell": {"a": 4.063, "c": 3.693}, "sites": [["Pd", "2e", 0, 0.5, 0.5], ["Cu", "1a", 0, 0, 0], ["In", "1c", 0.5, 0.5, 0]], "relaxed_in": "r²SCAN", "starting_structure": "a calculated one from the Open Quantum Materials Database"}, "ground_state": {"method": "r²SCAN", "program": "dft", "energy_above_hull_meV_per_atom": 16, "magnetic_order": "none"}, "notes_on_the_results": {"notes": ["The plasma frequency is 4.30 eV in the ab plane and 5.96 along c, with a root mean square of 4.92. On their own k-mesh, these sums have 0.23 states per eV and atom at the Fermi level.", "The resistivity times λ is 22.3 × 10⁻¹⁶ Ω m² in the ab plane and 13.1 along c, with a harmonic mean of 18.1.", "The remaining notes are on the crystal's structure and ground state.", "The crystal lies 16 meV per atom above another structure of this formula, one from OQMD in space group I4/mmm."]}, "run_times": {"this_property": ["r²SCAN single point with band energies, 5 runs (4 atoms, 686 k-points): from 9 s (bands at 125 k-points) to 16 s (bands at 320 k-points) on 4 vCPUs (AMD EPYC), summing to 63 s.", "BoltzTraP2, band interpolation and Boltzmann transport, 3 runs (4 atoms, 3 bands): from 5 s (125 irreducible k-points) to 9 s (729 irreducible k-points) on 4 vCPUs (AMD EPYC), summing to 20 s.", "Together these used 5.5 vCPU-minutes."]}}